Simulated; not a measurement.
{"formula": "Li2ZrF6", "space_group": "P-31m", "property": "the optical frequencies, with the atoms that move in each", "method": {"name": "lattice dynamics at Γ, starting from the crystal as relaxed in rev-vdW-DF2", "program": "VASP 6.6.1", "run_in": "rev-vdW-DF2", "as_run": ["VASP calculated the vibrations at Γ from displacements in rev-vdW-DF2, for the relaxed crystal."], "in_general": "The harmonic frequencies at the zone centre of the primitive cell are calculated in the ground state's own method and magnetic order, for a metal or an insulator. They leave out the longitudinal shift, anharmonicity and the rest of the zone, so they can't show that a crystal is stable. Against 15 or more crystals' measurements, r²SCAN's and HSE06's highest frequency was typically 2 or 3% off, more if soft. Our DFT code gives the force constants, or VASP the forces on displaced atoms, from which our own scripts take them. The scripts impose the crystal's symmetry and the acoustic sum rule, and find the modes."}, "notes": ["VASP calculated the vibrations at Γ from displacements in rev-vdW-DF2, for the relaxed crystal."], "values": {"lowest_optical_vibration_at_Γ_in_cm⁻¹": 163, "highest_vibration_at_Γ_without_the_longitudinal_shift_in_cm⁻¹": 566}, "structure": {"cell": {"a": 4.994, "c": 4.666}, "sites": [["Li", "2c", "1/3", "2/3", 0], ["Zr", "1b", 0, 0, 0.5], ["F", "6k", 0.3291, 0, 0.2441]], "relaxed_in": "rev-vdW-DF2", "starting_structure": "a measured one from the Crystallography Open Database"}, "notes_on_the_results": {"notes": ["Optical vibrations at Γ in cm⁻¹, each with the element that has the largest share of its kinetic energy: 163 (×2, 100% F), 164 (69% F), 174 (×2, 76% F), 199 (87% F), 232 (×2, 92% F), 242 (×2, 100% F), 261 (100% F), 267 (87% Li), 291 (100% F), 303 (×2, 91% Li), 324 (76% Li), 375 (×2, 90% Li), 443 (×2, 72% F), 471 (×2, 90% F), 484 (56% F), 566 (100% F). In a polar crystal these are the transverse frequencies.", "Each element's frequency in cm⁻¹, if one of its atoms moved in every primitive cell, all in step, with the other atoms held, as a root mean square over sites and directions: Li 331, Zr 260 and F 310. The root mean square of all the frequencies at Γ, with the three acoustic ones as zero, is 310 cm⁻¹."]}, "run_times": {"this_calculation": ["VASP, rev-vdW-DF2 forces in one displaced cell for Γ phonons, 8 runs (9 atoms, 96 k-points): 47 to 78 s each on 16 vCPUs, summing to 7.9 min."]}}